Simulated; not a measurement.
{"formula": "Al2SiO", "space_group": "I-42d", "property": "surface energy and work function", "of": {"face": "(0 0 1)", "termination": "half a plane of Al, with SiO at 1.30 Å beneath it as cut"}, "method": {"name": "r²SCAN on a slab", "program": "dft", "known_error": "In our r²SCAN tests, work functions were 0.2 eV too low on average and up to 0.7 (37 faces of 16 crystals), and five elements' mean surface energies within 21% of measurement; compounds' are untested."}, "notes": ["The surface stress is rough: in our test on one face of a metal, it went from 0.8 to 1.9 N/m with the mesh and the thickness.", "The cut leaves half of one plane on each side, and a face that ends in a whole plane can have very different values.", "The cut breaks 8.4 Al–O (1.96 Å) and 8.4 Al–Si (2.42 Å) bonds per nm², for the two new faces together.", "The slab is bare and stoichiometric. A learned potential (PET-OMat) chose its cut and starting positions, from which r²SCAN relaxed it. A reconstruction may have been missed, and no other thickness was tried."], "caution": "Some of these results are doubtful; see the notes after them.", "structure": {"cell": {"a": 4.881, "c": 10.397}, "sites": [["Al", "8d", 0.3343, 0.25, 0.125], ["Si", "4a", 0, 0, 0], ["O", "4b", 0, 0, 0.5]], "relaxed_in": "r²SCAN", "starting_structure": "a guess, made by putting other elements into a known structure and scaling its cell", "slab": {"atoms": 24, "thickness_A": 15.6, "surface_cell": {"a": 4.88, "b": 4.88, "gamma": 90.0}}}, "values": {"surface_energy_J_per_m2": 0.57, "work_function_eV": 4.41, "tensile_surface_stress_averaged_over_directions_N_per_m": 0.1, "outer_atoms_move_out_from_slab_middle_A": {"Al": -0.97}}, "ground_state": {"method": "r²SCAN", "program": "dft", "energy_above_hull_meV_per_atom": 430, "magnetic_order": "none"}, "notes_on_the_results": {"notes": ["Relaxing moves Al atoms by up to 1.2 Å, so the values are of a face that has rearranged, and may no longer end as it was cut.", "The remaining notes are on the crystal's structure and ground state.", "The crystal's relaxation moved far from the starting structure.", "The ground state's bands, in r²SCAN, touch or overlap only slightly, and that functional can close a real gap."]}, "run_times": {"this_property": ["The learned potential PET-OMat, first guess at the structure, which DFT may not use (8 atoms): 7 s on 4 vCPUs (AMD EPYC).", "The learned potential PET-OMat, screening and relaxations of candidate slabs, 3 runs (at most 112 atoms): from 1.8 min (1 face) to 11 min (13 faces) on 16 vCPUs, summing to 15 min.", "r²SCAN relaxation in a fixed cell, 5 runs (cell with vacuum): from 30 s (24 atoms, 64 k-points, 7 steps) to 98 s (48 atoms, 32 k-points, 10 steps) on 16 vCPUs, summing to 4.2 min.", "r²SCAN single point, 6 runs: from 13 s (24 atoms, 81 k-points, cell with vacuum) to 57 s (16 atoms, 900 k-points) on 16 vCPUs, summing to 3.5 min.", "r²SCAN single point, 3 runs (8 atoms): from 52 s (1,539 k-points) to 88 s (1,620 k-points) on 4 vCPUs (Intel Xeon), summing to 3.4 min.", "r²SCAN single point with band energies (24 atoms, 81 k-points, bands at 20 k-points, cell with vacuum): 16 s on 16 vCPUs (AMD EPYC).", "Together these used 6.2 vCPU-hours.", "These runs were for 5 cuts of its faces together."]}}